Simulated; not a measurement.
{"formula": "NaLi6TaO6", "space_group": "R-3m", "property": "effective masses", "method": {"name": "r²SCAN without spin–orbit coupling or phonons, as the bare bands' conductivity masses, averaged over each edge's carriers at 300 K", "program": "The DFT code and BoltzTraP2 26.3.1", "known_error": "In our tests against HSE06 with spin–orbit coupling, r²SCAN's mean masses were 8% off for the electrons of 12 semiconductors and 13% off for the holes of nine, which were mostly too light."}, "notes": ["A carrier's mass is the harmonic mean over directions.", "The distance to the next band is the least at one k-point, among the states within 0.1 eV of the edge.", "The remaining notes are on the crystal's structure and ground state.", "In a wide-gap oxide of Ti, V, Nb, Ta, Mo or W, the gap in r²SCAN is typically 0 to 15% below the measured edge of absorption, by our tests."], "values": {"electron_mass_mₑ": 0.76, "electron_masses_by_direction_mₑ": {"in the ab plane": 0.6, "along c": 1.6}, "electron_density_of_states_mass_mₑ": 0.78, "effective_density_of_conduction_states_at_300_K_per_cm3": 1.7e+19, "conduction_bottom_at": "Γ", "distance_to_the_next_conduction_band_eV": 0.72, "hole_mass_mₑ": 2.0, "hole_masses_by_direction_mₑ": {"in the ab plane": 1.6, "along c": 4.7}, "hole_density_of_states_mass_mₑ": 2.2, "effective_density_of_valence_states_at_300_K_per_cm3": 8e+19, "valence_top_at": "Γ", "distance_to_the_next_valence_band_eV": 0.14}, "structure": {"cell": {"a": 8.136, "c": 7.129}, "sites": [["Na", "3a", 0, 0, 0], ["Li", "18g", 0.3452, 0, 0.5], ["Ta", "3b", 0, 0, 0.5], ["O", "18h", 0.1192, 0.8808, 0.6541]], "relaxed_in": "r²SCAN", "starting_structure": "a calculated one, made by putting other elements into a structure from the Materials Project or the Crystallography Open Database and relaxing it with the learned potential PET-OMat"}, "ground_state": {"method": "r²SCAN", "program": "dft", "energy_above_hull_meV_per_atom": 19, "magnetic_order": "none"}, "run_times": {"this_property": ["r²SCAN single point with band energies (14 atoms, 80 k-points, bands at 52 k-points): 6 s on 4 vCPUs (Intel Xeon).", "r²SCAN single point with band energies, 4 runs (14 atoms, 80 k-points): from 5 s (bands at 128 k-points) to 9 s (bands at 320 k-points) on 16 vCPUs, summing to 29 s.", "BoltzTraP2, band interpolation and Boltzmann transport (14 atoms, 5 bands, 355 irreducible k-points): 6 s on 4 vCPUs (Intel Xeon).", "Together these used 8.5 vCPU-minutes."]}}